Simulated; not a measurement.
{"formula": "NiRh3Pt4", "space_group": "I4/mmm", "property": "optical response and colour of a metal", "method": {"name": "r²SCAN", "program": "dft", "known_error": "In our tests on 21 metals, its reflectance near 633 nm missed the measured one by 4 percentage points in the median, but by 19 to 28 in copper, TiN and AuAl₂, and in an earlier test by 38 in VN."}, "notes": ["The spectrum is that of independent particles, without local fields or spin–orbit coupling. The free electrons' damping isn't calculated, but taken as 0.1 eV. The transitions between bands are smeared by 0.1 eV, and their lifetimes, which would smooth peaks and dips, are left out.", "A reflectance is a flat surface's at normal incidence, and the colour is that of its mirror reflection in daylight. They and ε are means over polarisations. The film is free-standing and has that mean ε, and the sunlight is AM1.5G. The sphere is far smaller than the wavelength, and a value for a range is a mean over photon energy.", "These are the figures of the magnetic order that is given, and can change much with that order. The plasma energy and colour can be far off if the moments are false.", "The lowest plasmon is taken as the first energy at which ε₁ rises through zero with an ε₂ under 2, or under 5 if that zero is sharp.", "The remaining notes are on the crystal's structure and ground state.", "The magnetic orders were compared without spin–orbit coupling, which is strong on Rh, and can change which is lowest.", "r²SCAN can give a metal moments that are too large, or that the real one lacks, and can choose the wrong order."], "values": {"unscreened_plasma_energy_of_free_electrons_eV": 6.27, "least_unscreened_plasma_energy_over_polarisations_eV": 5.81, "polarisation_of_plasmon_and_onset": "across c", "lowest_plasmon_eV": null, "interband_onset_eV": null, "reflectance_percent": {"450 nm": 72, "550 nm": 75, "633 nm": 77, "650 nm": 77}, "permittivity_at_633_nm": {"ε1": -24, "ε2": 28}, "interband_ε2": {"0.5 eV": 180, "0.75 eV": 90, "1 eV": 57, "1.25 eV": 45, "1.5 eV": 39, "2 eV": 27, "3 eV": 14, "5 eV": 4.6}, "plasmonic_quality_−ε1/ε2_at_633_nm": 0.86, "colour_CIELAB": {"L*": 89, "a*": 0, "b*": 2, "C*": 2}, "sunlight_absorbed_by_an_opaque_piece_percent": 21, "daylight_through_a_10_nm_film_percent": 14, "width_of_hyperbolic_range_eV": 0.0, "absorption_of_a_small_sphere_in_water_um2_per_um3": {"400 to 700 nm": 9.3, "700 to 1350 nm": 2.1}, "mean_interband_ε2_from_800_to_2500_nm": 72}, "structure": {"cell": {"a": 3.842, "c": 15.461}, "sites": [["Ni", "2a", 0, 0, 0], ["Rh", "2b", 0, 0, 0.5], ["Rh", "4e", 0, 0, 0.2503], ["Pt", "8g", 0, 0.5, 0.1225]], "relaxed_in": "r²SCAN", "starting_structure": "a calculated one from the Alexandria database"}, "ground_state": {"method": "r²SCAN", "program": "dft", "energy_above_hull_meV_per_atom": 18, "magnetic_order": "ferromagnetic"}, "notes_on_the_results": {"notes": ["The free electrons' plasma energy is 6.27 eV (6.5 across c and 5.8 along c). The plasmon is given for light polarised across c, where the crystal conducts best. That polarisation's ε₁ first rises through zero at 8.23 eV, but with an ε₂ of 2.9 that is too damped to count as a plasmon. With such a loss a zero counts only if its width is under a fifth of its energy, and this one's width is 6.95 eV. That polarisation has no plasmon up to 24 eV.", "For light polarised across c, the ε₂ of the transitions between bands is already over 1 at 0.3 eV, the lowest energy that is looked at, so no onset is given.", "The absorption of a small sphere of it in water has no strong, clear peak between 0.5 and 5 eV, but rises to 112 μm² per μm³ by 5 eV. The sphere's plasmon needs ε₁ near −3.5 and a small ε₂.", "From 7.86 eV to 8 eV, the highest that is looked at, ε₁ is negative for one polarisation and positive for another. But to count as hyperbolic it has to be larger in size than ε₂ in both, and no such range is 0.05 eV wide. Within that stretch it comes nearest at 7.99 eV, where ε is −0.21 + 3.0i across c and 0.11 + 2.8i along c."]}, "run_times": {"this_property": ["r²SCAN single point with independent-particle optics (8 atoms, 784 k-points, 392-point k-mesh for the optics, 151 bands, k·p interpolation between the k-points, spin-polarised): 3.6 min on 4 vCPUs (AMD EPYC)."]}}